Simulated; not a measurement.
{"film": "amorphous In–Sn–Zn oxide (In:Sn:Zn = 1:1:1)", "defect": "a proton", "series": "Protons in whole cells of amorphous oxides, from film to film", "method": "Plane-wave PAW DFT in our DFT code, at the one k-point (¼, ¼, ¼) and at the film's own fixed lattice. r²SCAN found the structures, with the middle of a smooth cutoff at 330 eV in the searches and then at 540 eV. HSE06, DD-PBE0 and HISS are single points at those structures, at 510 eV. DD-PBE0 has 1/ε∞ = 0.256 of exact exchange, by the film's calculated ε∞, and HISS is a double range-separated hybrid. An even number of electrons was relaxed without spin, and then tested for a lower magnetic state in r²SCAN, but not in the hybrids. \"HSE06, relaxed\" has each structure converged again in HSE06. The search alone was at the k-point (½, ½, ½). A site is named by the metals about its O in the perfect film. The proton was relaxed from three starts on every O, and from more on the lower ones, with no anneal of the film. The hydride was relaxed in holes throughout the cell, and again about the lowest. A minimum or a hop wasn't kept if its atoms that move over 0.5 Å are 20 or more, and form a chain across the cell, and so join their own images. A glass can relax for good when it's disturbed. So at low or limiting minima the defect was undone and the film relaxed, and any gain of over 0.05 eV was added back there, and at each minimum that is nearer to that film than to the first. That test can miss a gain, so a low site may still owe some of its depth to one. It can also find a gain that a form hadn't taken, which puts that form too high. At −1, H was also searched throughout the cell as a hydroxyl beside two electrons that metals trap, mostly by drawing two metals together as the O between them made way, or by making room for a lone pair on any Sn, Sb or Ge. That search was at (¼, ¼, ¼), and passed over any form whose undoing left the glass itself lower. Each such form has its own correction for images. It had no hops, so how fast it arises is unknown. The table's energies are r²SCAN single points at 540 eV on the search's structures. An O's lowest minimum may also be one that the search for hops came upon, and the low sites were searched hardest. The cell's lowest were relaxed again at 540 eV. A formation energy has the Fermi level at the same method's conduction edge, with the atoms at rest, counts O from ½O₂ and H from ½H₂, and has Kumagai and Oba's correction for a charge's images, as the mean over the cell's converged structures at that charge. The level is the Fermi level at which the lowest forms that were found at the two charges tie, wherever they lie in the cell. It's counted from that edge, so one in the gap is negative. Lengths, charges and harmonic wavenumbers are r²SCAN's. A metal counts as bonded to O and to H within 2.65 and 2.45 Å for In, 2.6 and 2.35 Å for Sn and 2.5 and 2.25 Å for Zn. A bond to O is broken or made if it passes that by 0.15 Å on both sides.", "film's_making": "The film is modelled by 6 cubic and periodic cells of 150 atoms, with no surface and no hydrogen of their own. They're fully oxidised (In at +3, Sn at +4, Zn at +2), so no cation dopes them, and they have no carriers. A learned potential cooled each from a melt, at 30 K/ps from 1,900 to 700 K, at no pressure. Its cations began mixed at random, and cells so small can't show whether they would separate. 1 more of this film's cells was dropped for beginning to crystallise. r²SCAN relaxed the cells to zero pressure, though a cube keeps a shear stress, mostly of 1 to 2 GPa, and aged them: it put a vacancy (neutral, and +2) or a proton at each O, or a hydride beside each metal atom, relaxed, undid that and relaxed again, and kept forms that were over 0.04 eV lower with no O–O or metal–metal bond. A wider search can still find lower ones. A sputtered or ALD film isn't made so, and its structure may differ.", "known_errors": "The following tests are of the same methods in amorphous In–Ga–Zn oxides, and not in this film. In six cells of different compositions, r²SCAN's search for the proton went on with more starts at every O and about 70% more hops, which lowered the lowest site in one, by 0.06 eV. An anneal by a learned potential, of 32 ps at up to 900 K, then led to a deeper site in two, by 0.12 and 0.18 eV (9 and 15% of the long-range barrier), or in all six, by up to 0.5, if changes that span the cell count. None of those cells was of lowered density. Some of a site's depth in a hybrid may be a gain of the film's that r²SCAN lacks. The remaining tests were of defects at single sites in such films. Forms in five compositions were relaxed again in cells eight times as large, in r²SCAN at the lower cutoff and with no new search. Some bare vacancies then gave their electrons to the band, and fell by 0.4 to 1.5 eV (30% of r²SCAN's gap or more), so the small cell can hold forms that a film wouldn't. They were all three neutral ones whose filled level lay within 0.3 eV of the conduction edge, three of 13 from there to 0.7, and seven of nine at +1 within 0.6, but none of 13 deeper forms. With electrons kept at the defect, 39 levels moved by 0.05 eV (root mean square; 4% of that gap), and 81 formation energies by 0.06, but 20 others, in which more than five atoms move over 0.5 Å, by 0.18 (15%). At the same structures, 16 r²SCAN levels differed in VASP by 0.04 eV, and 40 formation energies by 0.07 (root mean squares; 3 and 5% of the gap). From each method's conduction edge, 29 levels lay on average 0.57 eV higher in r²SCAN than in the RPA with G₀W₀'s edge, and 0.40 higher in HSE06 (19 and 14% of G₀W₀'s gap). DD-PBE0's and HISS's differed from the RPA's by 2 and 5% of it (root mean squares), though their gaps are 17% wider. Those tests were made before the hydroxyl was searched at −1. With about twice the starts its energy stayed within 0.05 eV at 17 of 24 sites, fell at six, by up to 0.3 eV (about 25% of r²SCAN's gap), and rose at one, by 0.4. A site then also starts from the whole cell's other minima, which lowered about one in eight, by a median of 0.3 eV and up to 1.2. Others may be missed by as much. In cells eight times as large, 20 forms with two electrons trapped beside one H were relaxed again too. Five of the nine whose filled level lay over r²SCAN's conduction edge or within 0.3 eV of it gave them to the band, but none of 11 deeper ones. With their electrons kept, their levels moved by 0.05 eV (root mean square; 3% of r²SCAN's gap). With the hydroxyl, 13 r²SCAN levels differed in VASP by 0.02 eV (2% of the gap), and 11 lay on average 0.57 eV over the RPA's, HSE06's 0.36 over, DD-PBE0's 0.04 under and HISS's 0.06 over (19, 12, 1 and 2% of G₀W₀'s gap). The correction for images puts its whole charge at the H, which by a model of two point charges lowers its level by about 0.02 eV.", "lab_check": "Nothing that this method gives for defects in this film has been checked against measurements. Against six measured amorphous oxides with Sn or Mg, HSE06's gaps were on average 31% too narrow, and HISS's and DD-PBE0's 12 and 15% off (root mean squares). What follows is of the same method in oxides of In, Ga and Zn alone. We found no measured thermodynamic level or formation energy of this defect in an amorphous film, so those and their trends with composition are unchecked. r²SCAN and HSE06 make H a shallow donor in crystalline ZnO, In₂O₃ and β-Ga₂O₃, as H or muonium is observed to be, while DD-PBE0 and HISS put its (+1/−1) level 0.3 eV under β-Ga₂O₃'s conduction edge. In dense amorphous InGaZnO₄ each method makes the lowest H⁺ stabler than the lowest H⁻ up to the conduction edge, in all eight cells, and in HSE06 no neutral atom was stable at any of 58 sites, as measured carriers and muons imply. A hydroxyl beside two trapped electrons, which was searched after that check, is stabler than the cell's lowest H⁺ at the edge in one of them in DD-PBE0 and HISS, and in none in r²SCAN or HSE06. With no bar set, H⁻'s filled level there (at the 50 or so sites where it stood out from the valence band) was on average 27% shallower in HSE06 than a measured state that grows with H but may be OH's, and 3 to 6% deeper in HISS and DD-PBE0. Five of hydrogen's harmonic wavenumbers in crystalline ZnO and In₂O₃ were 5.3% from measured ones in r²SCAN (root mean square, with the stretches' anharmonicity taken out), which just misses our bar of 5%. HSE06's gap of amorphous InGaZnO₄ is 21% under measured ones, and DD-PBE0's and HISS's are 8 to 9% over.", "cell": {"name": "cell 5", "atoms": "In20 Sn20 Zn20 O90", "side_Å": 12.47, "film's_density_g/cm³": 6.49, "defects_per_cm³": "5e+20"}, "table_in_r²SCAN": {"columns": "the O and its metals; and at its lowest minimum, H's distances to that O and to the next in Å, the furthest move of an atom of the film in Å, and the energy. Energies are in eV, over the table's lowest.", "rows": ["60 InSnZn2 1.016 1.50 1.6 0.28", "61 InSnZn 1.007 1.62 1.1 0.49", "62 In3Zn 0.984 1.87 0.9 0.56", "63 In2SnZn 0.983 2.08 0.7 1.47", "64 Sn2Zn 0.965 2.86 2.0 0.97", "65 In2Zn 1.001 1.63 1.1 0.89", "66 InSn2 0.973 2.01 0.2 0.75", "67 In2Zn2 0.969 2.14 1.6 0.28", "68 InZn3 0.975 2.20 1.2 0.69", "69 In3Zn 1.001 1.76 1.1 1.31", "70 SnZn2 0.989 1.86 0.4 0.89", "71 In2Sn 1.066 1.40 0.9 0.21", "72 In3 0.970 2.21 1.0 0.59", "73 In3Sn 0.978 2.07 1.2 0.68", "74 InSnZn2 1.049 1.48 1.1 0.85", "75 In2SnZn 0.968 2.51 1.2 0.28", "76 Sn2Zn2 0.996 1.80 0.3 1.20", "77 Sn2Zn 0.989 1.78 0.3 0.92", "78 In2Sn2 1.016 1.48 1.3 0.45", "79 SnZn3 0.969 2.38 1.3 0.79", "80 InSnZn2 0.994 1.75 0.2 1.95", "81 In2SnZn 1.021 1.64 0.5 1.46", "82 In2SnZn 0.969 2.50 0.7 1.52", "83 InSnZn 0.977 2.62 0.3 1.11", "84 InSn2 1.046 1.47 0.4 1.30", "85 InSnZn 0.975 2.02 1.0 1.24", "86 InSnZn 0.971 2.17 1.1 0.46", "87 InSn2Zn 1.004 1.65 1.1 0.17", "88 In2Zn 0.967 2.10 1.1 0.23", "89 InSn2 0.968 2.57 0.2 0.45", "90 Sn2Zn2 1.013 1.58 0.7 1.46", "91 InSn2 1.013 1.66 0.2 0.46", "92 Sn3 0.981 1.96 0.2 1.08", "93 InZn3 1.011 1.64 0.7 1.20", "94 InSn2 1.030 1.53 0.2 1.26", "95 In3Sn 1.005 1.61 1.5 0.00", "96 InSn2 1.049 1.50 1.1 1.11", "97 In2SnZn 1.003 1.75 0.8 1.34", "98 In2Zn 1.027 1.50 0.3 0.26", "99 InSn2 0.974 2.31 0.3 1.13", "100 InSn2 0.977 2.13 1.0 0.94", "101 InSnZn 0.972 2.19 0.3 0.62", "103 InSnZn2 0.993 1.72 0.8 0.89", "104 In2Zn2 0.980 2.13 1.5 0.71", "105 SnZn2 0.979 1.86 1.3 0.99", "106 InSn2 0.999 1.78 0.7 1.21", "107 In2Sn 1.006 1.59 1.0 0.93", "108 In4 0.993 1.79 0.6 0.70", "109 In3 1.040 1.49 1.1 0.31", "110 In3 1.038 1.54 1.3 0.69", "111 Sn2Zn2 0.982 2.08 0.9 1.03", "112 Sn2Zn 0.983 1.83 0.3 0.99", "113 InSn2 0.973 2.18 1.2 0.77", "114 In3Sn 0.988 1.76 1.1 1.31", "115 InSnZn 0.972 2.20 0.2 0.74", "116 In3Zn 0.985 1.74 0.8 0.83", "117 Sn2Zn2 1.010 1.73 1.7 1.34", "118 In2SnZn 0.993 1.82 0.7 1.26", "119 In2Sn 1.037 1.47 0.5 1.18", "120 Sn2Zn 0.985 1.88 0.5 1.20", "121 InSn2 1.021 1.65 0.6 0.90", "122 In3 0.974 2.15 0.2 0.87", "123 Sn2Zn 1.078 1.37 0.3 0.32", "124 Sn2Zn 0.977 2.33 0.3 1.29", "125 In2SnZn 0.990 1.68 1.1 0.75", "126 SnZn2 0.994 1.79 0.3 0.30", "127 Sn2Zn 1.009 1.64 0.2 0.27", "128 SnZn2 0.971 2.63 0.6 0.90", "129 InSn2Zn 1.076 1.39 1.5 0.55", "130 InSnZn2 0.975 2.24 1.9 0.60", "131 InSn2 0.969 2.32 0.2 0.95", "132 InSnZn 1.003 1.57 0.4 0.88", "133 In2Zn2 1.000 1.75 0.8 1.38", "134 InSn2 1.014 1.59 0.5 1.03", "135 Sn2Zn2 1.035 1.42 1.2 0.80", "136 Sn3 0.974 2.09 0.2 1.52", "137 InSnZn 0.969 2.00 0.8 0.43", "138 InSnZn2 1.018 1.52 0.9 0.82", "139 SnZn3 0.988 1.85 0.8 0.87", "140 In2Sn 0.972 2.22 1.1 0.82", "141 Sn2 0.976 2.03 0.2 1.07", "142 InSnZn 0.994 1.83 1.5 0.76", "143 Sn2Zn2 0.976 2.20 0.5 1.47", "144 Sn2Zn 1.049 1.43 0.6 0.24", "145 InSn2Zn 0.971 2.24 1.0 1.29", "146 In2SnZn 0.973 2.53 1.1 0.54", "147 InSn2 1.021 1.68 0.4 1.21", "148 InSn2Zn 1.059 1.43 1.5 0.85", "149 InSn2 0.999 1.66 0.4 1.13"], "mean_eV": 0.87, "standard_deviation_eV": 0.39, "mean_by_metals_eV": {"In2Zn": "0.46 at 3 sites", "In3": "0.61 at 4 sites", "In3Sn": "0.67 at 3 sites", "InSn2Zn": "0.71 at 4 sites", "InSnZn": "0.75 at 9 sites", "SnZn2": "0.77 at 4 sites", "Sn2Zn": "0.77 at 8 sites", "In2Sn": "0.79 at 4 sites", "In2Zn2": "0.79 at 3 sites", "InSnZn2": "0.90 at 6 sites", "In3Zn": "0.90 at 3 sites", "InSn2": "0.97 at 15 sites", "In2SnZn": "1.08 at 8 sites", "Sn2Zn2": "1.22 at 6 sites"}}, "O_on_which_no_minimum_was_kept": {"InSn3": 1}, "cell's_gap_eV": {"r²SCAN": 1.17, "HSE06": 2.24, "DD-PBE0": 2.99, "HISS": 3.19, "HSE06, relaxed": 2.33}, "lowest_at_charge_+1": [{"site": "O 95 (In3Sn)", "its_metals_in_the_perfect_film_(and_how_many_O_each_has)": "Sn at 1.98 Å (6 O), In at 2.24 Å (6 O), In at 2.28 Å (6 O), In at 2.61 Å (6 O)", "hydrogen_is": "a hydroxyl", "hydrogen": [{"nearest_O_Å": 1.005, "next_O_Å": 1.61, "between_those_O_Å": 2.58, "nearest_O's_metals": "Sn at 2.02 Å (5 O), In at 2.35 Å (6 O)", "Bader_charge_e": 0.63}], "H's_wavenumbers_cm⁻¹": [2920, 1254, 933], "film's_change": {"furthest_move": "Zn by 1.47 Å", "move_over_0.5_Å": "4 Zn, 3 O and 2 Sn", "bonds_broken": "1 In–O, 1 Sn–O and 6 Zn–O", "bonds_made": "3 In–O, 1 Sn–O and 5 Zn–O"}, "atoms_within_3.5_Å_xyz": "H 0.00 0.00 0.00; O 0.90 -0.25 -0.37; O -1.40 -0.07 0.78; Sn 0.58 -1.60 -1.83; In -0.34 -0.53 2.49; O 1.11 0.86 2.26; O -1.51 -1.29 -1.78; Zn -2.31 -1.65 0.02; In 2.69 0.47 0.96; O 0.29 -3.23 -0.74; O 1.82 0.63 -2.72; O 0.06 -2.51 2.23; O 2.19 2.58 0.34; In -3.10 1.09 0.87; Zn 0.93 2.69 2.04", "formation_energy_eV": {"r²SCAN": -1.59, "HSE06": -1.5, "DD-PBE0": -1.18, "HISS": -1.28, "HSE06, relaxed": -1.46}}, {"site": "O 87 (InSn2Zn)", "its_metals_in_the_perfect_film_(and_how_many_O_each_has)": "Sn at 2.06 Å (6 O), Sn at 2.14 Å (6 O), In at 2.21 Å (6 O), Zn at 2.22 Å (5 O)", "hydrogen_is": "a hydroxyl", "hydrogen": [{"nearest_O_Å": 1.004, "next_O_Å": 1.65, "between_those_O_Å": 2.65, "nearest_O's_metals": "Sn at 2.08 Å (6 O), In at 2.12 Å (6 O)", "Bader_charge_e": 0.62}], "H's_wavenumbers_cm⁻¹": [2946, 1310, 974], "film's_change": {"furthest_move": "In by 1.15 Å", "move_over_0.5_Å": "4 In, 7 O and 1 Sn", "bonds_broken": "5 In–O, 1 Sn–O and 3 Zn–O", "bonds_made": "7 In–O, 1 Sn–O and 1 Zn–O"}, "atoms_within_3.5_Å_xyz": "H 0.00 0.00 0.00; O -0.50 0.24 0.84; O 0.88 -0.49 -1.30; Zn 2.21 -1.03 -0.03; Sn -2.48 -0.09 0.30; O -1.59 -1.96 -0.12; Zn -0.34 -1.96 -1.66; In 0.44 1.93 1.70; O 2.25 0.44 1.36; O 1.08 -2.13 1.28; O -1.98 1.44 -1.15; Zn -0.87 -2.33 1.73; O 1.07 2.50 -1.61; Sn 1.69 0.84 -2.66; Sn 1.64 -0.89 2.81", "formation_energy_eV": {"r²SCAN": -1.42, "HSE06": -1.22, "DD-PBE0": -0.88, "HISS": -0.79, "HSE06, relaxed": -1.17}}], "lowest_H⁻_at_charge_−1,_from_142_starts": [{"hydrogen_is": "H on metal", "hydrogen": [{"nearest_O_Å": 2.83, "its_metals": "Zn at 1.64 Å (3 O), In at 1.85 Å (4 O)", "Bader_charge_e": -0.42}], "H's_wavenumbers_cm⁻¹": [1687, 1034, 516], "film's_change": {"furthest_move": "O by 1.33 Å", "move_over_0.5_Å": "2 O", "bonds_broken": "1 In–O", "bonds_made": "1 In–O"}, "atoms_within_3.5_Å_xyz": "H 0.00 0.00 0.00; Zn -0.13 0.61 -1.51; In 0.43 -1.77 0.30; O 2.29 -1.12 1.23; O -1.70 -2.29 0.05; O 0.27 1.89 2.12; O -0.38 2.53 -1.28; O -0.04 -1.69 2.35; O 1.40 -0.03 -2.55; O -1.70 0.16 -2.53; O -2.36 -0.11 2.24; O -0.26 -2.43 -2.25; Zn -2.72 1.55 1.26; In 0.28 3.36 0.59; Sn -0.69 0.01 3.38", "formation_energy_eV": {"r²SCAN": 0.68, "HSE06": 0.59, "DD-PBE0": 0.25, "HISS": 0.15, "HSE06, relaxed": 0.51}}, {"hydrogen_is": "H on metal", "hydrogen": [{"nearest_O_Å": 2.881, "its_metals": "In at 1.84 Å (4 O), In at 1.88 Å (4 O)", "Bader_charge_e": -0.42}], "H's_wavenumbers_cm⁻¹": [1645, 790, 536], "film's_change": {"furthest_move": "O by 1.99 Å", "move_over_0.5_Å": "1 O", "bonds_broken": "1 In–O", "bonds_made": "1 In–O"}, "atoms_within_3.5_Å_xyz": "H 0.00 0.00 0.00; In 1.84 -0.09 -0.06; In -1.43 1.12 0.50; O 1.85 -2.19 -0.31; O -1.12 2.47 -1.00; O -2.84 -0.49 0.38; O 2.03 0.49 2.04; O -0.43 1.87 2.21; O 2.03 1.11 -1.81; O -1.07 -2.64 0.78; O -1.05 -0.19 -3.03; In 0.85 2.82 -1.48; Zn -2.52 -2.08 -0.88; O 1.97 2.79 0.43", "formation_energy_eV": {"r²SCAN": 0.77, "HSE06": 0.74, "DD-PBE0": 0.4, "HISS": 0.4, "HSE06, relaxed": 0.68}}], "level_(+1/−1)_with_H⁻_alone_at_−1,_from_the_conduction_edge_eV": {"r²SCAN": 1.14, "HSE06": 1.05, "DD-PBE0": 0.72, "HISS": 0.72, "HSE06, relaxed": 0.98}, "methods_agree_on_its_sign": true, "lowest_hydroxyls_beside_two_trapped_electrons_at_charge_−1,_from_398_starts": [{"hydrogen_is": "a hydroxyl", "hydrogen": [{"nearest_O_Å": 1.003, "next_O_Å": 1.6, "between_those_O_Å": 2.58, "nearest_O's_metals": "In at 2.05 Å (5 O), In at 2.09 Å (4 O)", "Bader_charge_e": 0.63}], "trapped_electrons": {"of_the_highest_filled_level": "In with 4 O has 19% (and gains 0.47 e), In with 4 O has 19% (and gains 0.57 e)", "closest_of_those_metals": "In–In at 2.87 Å, against 3.66 in the perfect film"}, "H's_wavenumbers_cm⁻¹": [2910, 1170, 900], "film's_change": {"furthest_move": "O by 1.47 Å", "move_over_0.5_Å": "1 O and 1 In", "bonds_broken": "1 In–O"}, "atoms_within_3.5_Å_xyz": "H 0.00 0.00 0.00; O 0.35 0.84 -0.43; O -0.56 -1.47 0.28; O -2.38 0.72 -0.16; In 2.39 1.00 -0.59; Zn -2.08 -0.83 -1.44; In -0.82 2.56 -0.26; Sn 0.63 -2.43 -1.00; O 2.38 -1.11 -0.86; O 1.64 -0.99 2.30; In -0.10 -2.16 2.26; O -0.61 -1.70 -2.57; O 2.53 1.67 1.52; O 0.03 3.07 1.67", "formation_energy_eV": {"r²SCAN": 0.0, "HSE06": -0.18, "DD-PBE0": -0.51, "HISS": -0.42, "HSE06, relaxed": -0.23}, "notes": ["Here, in r²SCAN, the highest filled level lies over the conduction edge or within 0.3 eV of it, so in a larger cell the band may take its electrons."]}, {"hydrogen_is": "a hydroxyl", "hydrogen": [{"nearest_O_Å": 0.998, "next_O_Å": 1.56, "between_those_O_Å": 2.56, "nearest_O's_metals": "Zn at 2.03 Å (4 O), In at 2.13 Å (6 O), In at 2.43 Å (6 O)", "Bader_charge_e": 0.61}], "trapped_electrons": {"of_the_highest_filled_level": "Sn with 3 O has 25% (and gains 1.03 e)"}, "H's_wavenumbers_cm⁻¹": [3002, 1166, 1071], "film's_change": {"furthest_move": "Sn by 2.55 Å", "move_over_0.5_Å": "1 Sn, 4 In, 11 O and 1 Zn", "bonds_broken": "5 In–O, 4 Sn–O and 3 Zn–O", "bonds_made": "7 In–O, 2 Sn–O and 3 Zn–O"}, "atoms_within_3.5_Å_xyz": "H 0.00 0.00 0.00; O 0.80 0.46 0.39; O -1.29 -0.62 -0.63; Zn 0.99 -0.43 2.20; O 1.45 -1.93 -0.59; Zn -1.98 -1.21 1.02; In -0.01 2.32 1.04; Zn -1.91 0.95 -1.49; In 2.05 -0.10 -1.61; Sn -0.42 -2.25 -1.52; O -1.06 2.64 -0.71; O -0.70 -1.46 2.45; O 0.31 -0.91 -2.88; O 1.74 1.96 -1.85; O 0.45 1.42 2.93; O -2.11 1.80 1.85; O -1.36 -3.12 0.26", "formation_energy_eV": {"r²SCAN": 0.09, "HSE06": -0.19, "DD-PBE0": -0.53, "HISS": -0.67, "HSE06, relaxed": -0.22}, "notes": ["The film doesn't go back once this form is undone, but in r²SCAN stays 1.29 eV over where it began, which could hide a gain of its own."]}, {"hydrogen_is": "a hydroxyl", "hydrogen": [{"nearest_O_Å": 0.97, "next_O_Å": 2.2, "between_those_O_Å": 2.73, "nearest_O's_metals": "In at 2.09 Å (5 O), Zn at 2.33 Å (5 O), In at 2.38 Å (4 O)", "Bader_charge_e": 0.58}], "trapped_electrons": {"of_the_highest_filled_level": "In with 4 O has 22% (and gains 0.59 e), In with 4 O has 17% (and gains 0.47 e)", "closest_of_those_metals": "In–In at 2.93 Å, against 3.52 in the perfect film"}, "H's_wavenumbers_cm⁻¹": [3679, 825, 727], "film's_change": {"furthest_move": "O by 2.39 Å", "move_over_0.5_Å": "1 O", "bonds_broken": "1 In–O", "bonds_made": "2 Zn–O"}, "atoms_within_3.5_Å_xyz": "H 0.00 0.00 0.00; O -0.40 -0.32 -0.82; O 1.10 1.88 -0.25; O -0.07 -1.63 1.79; O 2.34 -0.66 -0.02; Zn -0.41 1.91 -1.48; In 1.27 -0.67 -2.03; O -1.81 1.27 1.44; In -0.84 -2.53 -0.02; Zn -1.19 -0.24 2.47; Sn 1.91 -0.98 1.99; O 1.14 0.87 2.59; O -2.64 -1.48 0.37; In -3.05 0.52 -0.14; O -2.17 1.12 -2.10; Sn 1.21 2.67 1.56", "formation_energy_eV": {"r²SCAN": 0.21, "HSE06": 0.06, "DD-PBE0": -0.28, "HISS": -0.17, "HSE06, relaxed": 0.01}, "notes": ["The film doesn't go back once this form is undone, but in r²SCAN stays 0.81 eV over where it began, which could hide a gain of its own."]}], "that_level_with_the_lower_of_H⁻_and_a_hydroxyl_beside_two_trapped_electrons_eV": {"r²SCAN": 0.8, "HSE06": 0.65, "DD-PBE0": 0.33, "HISS": 0.31, "HSE06, relaxed": 0.62}, "methods_agree_on_that_one's_sign": true, "note_on_it": "In r²SCAN it rests on a shallow trap, whose electrons the band may take in a larger cell.", "notes": ["The defect was undone at 78 minima of charge +1, and the film gained under 0.05 eV at each."], "run_times": ["rough r²SCAN relaxations of a search, in our DFT code, 176 runs (150 to 151 atoms): 108 to 3,386 s each on 4 vCPUs (AMD EPYC, Intel Xeon).", "r²SCAN single points at the search's sites, with the search for lower states, in our DFT code, 4 runs (151 atoms): 72 to 103 s each on one H100.", "r²SCAN relaxation and single point, in our DFT code, 14 runs (150 to 151 atoms): 212 to 585 s each on 8 vCPUs (AMD EPYC, Intel Xeon).", "single points in HSE06, DD-PBE0, HISS, with the search for lower states, in our DFT code, 19 runs (150 to 151 atoms): 36 to 77 s each on one H100.", "HSE06 relaxation and single point, in our DFT code, 9 runs (150 to 151 atoms): 22 to 31 s each on one H100.", "single points in r²SCAN, HSE06, DD-PBE0, HISS, with the search for lower states, in our DFT code (150 atoms): 4,268 s on 32 vCPUs (Intel Xeon).", "single points in HSE06, with the search for lower states, in our DFT code (150 atoms): 640 s on 32 vCPUs (AMD EPYC).", "single points in HSE06, DD-PBE0, HISS, with the search for lower states, in our DFT code, 7 runs (151 atoms): 529 to 1,359 s each on 16 vCPUs (AMD EPYC, Intel Xeon).", "HSE06 relaxation and single point, in our DFT code, 3 runs (151 atoms): 364 to 599 s each on 16 vCPUs (AMD EPYC, Intel Xeon).", "the whole cell's rough r²SCAN force constants, by finite differences, in our DFT code, 20 runs (151 atoms): 106 to 186 s each on one H100.", "r²SCAN saddle search and single point, in our DFT code, 14 runs (151 atoms): 201 to 615 s each on 8 vCPUs (AMD EPYC, Intel Xeon).", "HSE06 saddle search and single point, in our DFT code, 7 runs (151 atoms): 510 to 1,512 s each on 16 vCPUs (AMD EPYC, Intel Xeon).", "HSE06 saddle search and single point, in our DFT code, 7 runs (151 atoms): 31 to 85 s each on one H100.", "the molecule H₂ in each method, in our DFT code (2 atoms): 73 s on one H200.", "r²SCAN force constants by finite differences, in our DFT code, 11 runs (151 atoms): 174 to 1,063 s each on 8 vCPUs (AMD EPYC, Intel Xeon)."]}